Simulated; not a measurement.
{"formula": "MgPd3Sn", "space_group": "C2/c", "property": "Mössbauer parameters", "of": {"nucleus": "119Sn"}, "method": {"name": "r²SCAN", "program": "dft", "known_error": "In our tests its isomer shifts missed 27 measured ones by 0.12 mm/s on average, and its splittings were typically a quarter off, and too large for tin(II)."}, "notes": ["The parameters are for atoms at rest. Velocities are for the γ ray of 23.87 keV. The splitting has the sign of eQVzz, for the excited level's tabulated quadrupole moment Q of −132 mb (Stone, IAEA, INDC(NDS)-0833, 2021).", "The isomer shift is against CaSnO₃ or SnO₂, from the density at the nucleus by a straight line that is fitted to the measured shifts of 27 sites. How well it ranks similar crystals hasn't been tested.", "Spin–orbit coupling is left out, which can move the gradients at and beside Sn. In our tests it moved some heavy elements' by next to nothing, and Bi's in Bi₂Se₃ by over half."], "values": {"sites": {"Sn": {"isomer_shift_mm_per_s": 1.4, "quadrupole_splitting_mm_per_s": -0.22, "Vzz_1e21_V_per_m2": 2.6, "asymmetry": 0.29, "Vzz_axis": "along b"}}}, "structure": {"cell": {"a": 4.61, "b": 15.349, "c": 4.603, "beta": 90.32}, "sites": [["Mg", "4e", 0, 0.1443, 0.25], ["Pd", "4e", 0, 0.5546, 0.25], ["Pd", "4e", 0, 0.7497, 0.25], ["Pd", "4e", 0, 0.945, 0.25], ["Sn", "4e", 0, 0.3559, 0.25]], "relaxed_in": "r²SCAN", "starting_structure": "a calculated one from the Alexandria database"}, "ground_state": {"method": "r²SCAN", "program": "dft", "energy_above_hull_meV_per_atom": 33, "magnetic_order": "none"}, "notes_on_the_results": {"notes": ["At Sn, a coarser mesh of k-points changes the quadrupole splitting by 0.02 mm/s.", "By Löwdin's projections, Sn's valence shell holds 1.38 s and 3.07 p electrons, of which the p orbital along the axis of Vzz holds 1.00 electrons, and the two across it 1.04 each on average. These counts move charge from anions to cations, so they compare only between sites with like neighbours, and to about 0.03 electron. In our tests an imbalance of under 0.2 electron followed the gradient poorly. In a few test crystals an s electron was worth about +3.6 mm/s of shift, and a p electron −0.4.", "The remaining notes are on the crystal's structure and ground state.", "The crystal's structure is within 0.1 Å of space group Cmcm."]}, "run_times": {"this_property": ["r²SCAN single point with electric field gradients, 2 runs (10 atoms): 20 s (1,200 k-points) and 55 s (2,496 k-points) on 16 vCPUs.", "r²SCAN single point (10 atoms, 600 k-points): 22 s on 16 vCPUs (AMD EPYC).", "Together these used 26 vCPU-minutes."]}}